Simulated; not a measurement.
{"formula": "CdBeS2", "space_group": "Pmc2_1", "property": "Bader charges", "method": {"name": "r²SCAN, with Bader's analysis of the density", "program": "our DFT code", "known_error": "In our tests on over 100 crystals, our DFT code's and VASP's mean charges of an element differed by 0.01 e in the median, and by about 0.3 e at most, in perchlorates, where our DFT code's match a calculation with all the electrons."}, "notes": ["A Bader charge is not an oxidation state: in a salt it's usually smaller, and in an alloy it also counts how the atoms share the space.", "Our own script averages the atoms' charges, and gives any maximum of the density on a bond between two like atoms of a non-metal or metalloid to those atoms.", "The remaining notes are on the crystal's structure and ground state.", "The gap in r²SCAN is typically 20 to 30% too narrow, by our tests."], "structure": {"cell": {"a": 3.695, "b": 6.698, "c": 6.224}, "sites": [["Cd", "2a", 0, 0.1755, 0], ["Be", "2b", 0.5, 0.3453, 0.4942], ["S", "2a", 0, 0.193, 0.4058], ["S", "2b", 0.5, 0.3787, 0.8335]], "relaxed_in": "r²SCAN", "starting_structure": "a calculated one from the Alexandria database"}, "values": {"mean_charges_e": {"Cd": 0.93, "Be": 1.68, "S": -1.3}, "mean_basin_volumes_Å3": {"Cd": 19.3, "Be": 2.1, "S": 27.8}}, "ground_state": {"method": "r²SCAN", "program": "our DFT code", "energy_above_hull_meV_per_atom": 63, "magnetic_order": "none"}, "run_times": {"this_property": ["Our DFT code, r²SCAN single point with Bader charges (8 atoms, 250 k-points): 16 s on 4 vCPUs (AMD EPYC)."]}}